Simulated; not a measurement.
{"formula": "CsRb2SrBr5", "space_group": "Immm", "property": "Bader charges", "method": {"name": "r²SCAN+rVV10, with Bader's analysis of the density", "program": "our DFT code", "known_error": "In our tests on over 100 crystals, our DFT code's and VASP's mean charges of an element differed by 0.01 e in the median, and by about 0.3 e at most, in perchlorates, where our DFT code's match a calculation with all the electrons."}, "notes": ["A Bader charge is not an oxidation state: in a salt it's usually smaller, and in an alloy it also counts how the atoms share the space.", "Our own script averages the atoms' charges, and gives any maximum of the density on a bond between two like atoms of a non-metal or metalloid to those atoms.", "The remaining notes are on the crystal's structure and ground state.", "The gap of a halide in r²SCAN+rVV10 is typically 25 to 35% too narrow, by our tests."], "structure": {"cell": {"a": 5.723, "b": 8.068, "c": 16.555}, "sites": [["Cs", "2a", 0, 0, 0], ["Rb", "4j", 0.5, 0, 0.295], ["Sr", "2c", 0.5, 0.5, 0], ["Br", "2d", 0.5, 0, 0.5], ["Br", "8l", 0, 0.2531, 0.3673]], "relaxed_in": "r²SCAN+rVV10", "starting_structure": "a calculated one from the Alexandria database"}, "values": {"mean_charges_e": {"Cs": 0.89, "Rb": 0.86, "Sr": 1.55, "Br": -0.83}, "mean_basin_volumes_Å3": {"Cs": 44.6, "Rb": 29.9, "Sr": 18.1, "Br": 46.1}}, "ground_state": {"method": "r²SCAN+rVV10", "program": "our DFT code", "energy_above_hull_meV_per_atom": 60, "magnetic_order": "none"}, "notes_on_the_results": {"notes": ["The basins leave out 8% of the cell, where the density is under 0.001 electrons per bohr³."]}, "run_times": {"this_property": ["Our DFT code, r²SCAN+rVV10 single point with Bader charges (9 atoms, 120 k-points): 38 s on 4 vCPUs (Intel Xeon)."]}}